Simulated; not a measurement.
{"formula": "Na3LiPa2Te6", "space_group": "C2/m", "property": "a calculation that gave no result", "of": {"calculation": "a calculation of field gradients", "settings": {"element": "Na", "spin_orbit": false}}, "method": {"name": "a calculation of field gradients, for the crystal as relaxed in r²SCAN+rVV10", "program": "dft"}, "notes": ["The remaining notes are on the crystal's structure and ground state.", "Few compounds of Pa have been made, so a missing competing phase is likelier than usual.", "A partly filled 5f shell has several states in r²SCAN, and a calculation can end in one that is up to 0.1 eV per atom above the lowest, with another gap and another ranking of the magnetic orders.", "Spin–orbit coupling, which is left out, splits the 5f bands of protactinium, and may change the band gap markedly.", "With moments on an open 5f shell, the gap in r²SCAN+rVV10 was typically one to two thirds of HSE06's in our tests, both without spin–orbit coupling, which may narrow them.", "r²SCAN+rVV10 can choose the wrong magnetic order, or give one to a crystal that really has none."], "caution": "The crystal's structure or ground state is in some doubt; see the notes after the results.", "structure": {"cell": {"a": 7.703, "b": 13.336, "c": 7.792, "beta": 109.26}, "sites": [["Na", "2a", 0, 0, 0], ["Na", "4g", 0, 0.3338, 0], ["Li", "2d", 0, 0.5, 0.5], ["Pa", "4h", 0, 0.1668, 0.5], ["Te", "4i", 0.242, 0, 0.7367], ["Te", "8j", 0.2466, 0.3319, 0.7351]], "relaxed_in": "r²SCAN+rVV10", "starting_structure": "a calculated one from the Alexandria database"}, "ground_state": {"method": "r²SCAN+rVV10", "program": "dft", "energy_above_hull_meV_per_atom": 4, "magnetic_order": "antiferromagnetic"}, "notes_on_the_results": {"notes": ["The electrons settled in another state when they were calculated again.", "The remaining notes are on the crystal's structure and ground state.", "The ground state's moments on protactinium are the spins alone, without the orbital moments that spin–orbit coupling brings. The real moments on protactinium, and their order, may be quite different, or they may vanish."]}, "run_times": {"this_calculation": ["r²SCAN+rVV10 single point with electric field gradients, 3 runs (12 atoms, 108 k-points, spin-polarised): 8.0 to 8.8 min each on 16 vCPUs (Intel Xeon), summing to 25 min."]}}